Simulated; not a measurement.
{"subject": "Diffusion of one Ru adatom on W(110) with Si in a quarter of its top layer", "series": ["Adatoms on W(110) with Si in a quarter of its top layer, in which the adatom changes", "Ru adatoms on W(110), with a solute in a quarter of its top layer, in which the solute changes"], "substrate": "The cell has W₆₀Si₄ and one adatom, in 10.95 × 10.95 Å at 109°, and is 22.2 Å high. It was cut from the bcc crystal (a = 3.162 Å in r²SCAN+rVV10), with close-packed rows along x, and its lowest 32 atoms are held. The added element's arrangement is a chosen model, p(2×2), and wasn't compared with others, such as mixed, clustered or misfitted ones. The clean slab was relaxed in each semilocal method, also from one random shake, which found nothing lower by over 0.02 eV. No other reconstruction was tried, whatever the real face does.", "method": {"r²SCAN+rVV10": "Plane-wave PAW in the DFT code, with a cutoff of 450 eV (the middle of a smooth one), 3 × 3 k-points centred on Γ, Gaussian smearing of 0.15 eV extrapolated to zero, and a dipole correction. Spin is collinear, with a free moment. Each site and saddle is converged to 0.03 eV/Å on DFT's own forces, and each saddle's DFT curvature along its path is negative or nearly zero, unless a doubt says otherwise. Forces had an SCF tolerance of 1e-6 eV an atom, which is looser than the default. Each energy had the default, and the program's search for lower electronic states.", "PBEsol": "Converged in the same way at its own lattice constant (-0.2%), with a cutoff of 420 eV. Its points began at r²SCAN+rVV10's, and it had no search of its own for other sites or paths.", "RPBE": "Converged in the same way at its own lattice constant (+1.1%), with a cutoff of 420 eV. Its points began at r²SCAN+rVV10's, and it had no search of its own for other sites or paths.", "search": "The learned potential PET-MAD-S v1.6.0 and then PET-OMat-S v1.0.0, corrected to this case's 33 r²SCAN+rVV10 points, proposed the structures. From 14 unlike places it found 2 sites and traced 5 paths between sites, and 6 exchanges with one surface atom, of which DFT followed the lowest if it came within about 0.6 eV of the hops. Every energy here is DFT's, but which sites a saddle joins, and the stability of each point in other directions, rest on that corrected potential.", "left_out": "The energies have no zero-point or thermal part, and no spin–orbit coupling. The cell is neutral, and the surface has no defects but those named."}, "known_errors": ["No measurement on a strained, capped, alloyed or partly covered metal was compared. Against 87 measured barriers on flat faces, mostly of metals, r²SCAN+rVV10's median error is 26% (0.08 eV), more often too high than too low, which misses our mark of 20%. Between cases that share an adatom or a substrate and differ by over 0.1 eV, it has the right order in 169 of 186 pairs, with a mean error of 47% of the mean difference. The measurements have errors too, and those of different laboratories sometimes differ severalfold. On the 67 that all three have, the median errors are 25% in r²SCAN+rVV10, 26% in PBEsol and 19% in RPBE.", "Against 26 measured adsorption energies of metal atoms, nearly all on metals, r²SCAN+rVV10's median error is 26% (0.53 eV; always guessing the measured median gives 15%), and it binds too strongly in 21. That misses our mark of 10%.", "A harder search from other starts, begun on another potential, was made for 24 random cases of this sort. It changed none of 31 barriers by over 0.03 eV, and 2 more had a value in only one of the searches. Rearranged structures are only met by chance, and it met one over 0.1 eV below the usual search's lowest in 1 of those cases. In one its lowest site was 1.6 eV (20%) higher.", "In 15 random cases on flat metals, two more layers with a finer k-mesh and more vacuum changed barriers by a mean of 0.01 eV (2% of their mean size) and at most 0.03 eV, and adsorption energies by a mean of 0.04 eV (1% or less of their mean size) and at most 0.14 eV. In 1 case the larger cell gave no barrier. In one more the two cells' lowest sites were unlike structures, 2.8 eV apart.", "In 11 random cases on flat metals, a wider cell changed barriers by a mean of 0.01 eV (3% of their mean size) and at most 0.07 eV, and adsorption energies by a mean of 0.04 eV (1% of their mean size) and at most 0.11 eV. In one more the two cells' lowest sites were unlike structures, 1.1 eV apart."], "meanings": "An adsorption energy is from the clean slab and the free atom, and is negative where the atom binds. A barrier for hopping is the highest saddle on the lowest route that was found from the adatom's lowest site to a copy of it, less that site's energy. A structure counts as rearranged, and not as a site, if an atom of the slab has left its place, or if the adatom lies over 2 Å below where it would touch the slab from above (by covalent radii). In an exchange the adatom takes a surface atom's place, and that atom becomes the adatom. Its barrier also counts from the lowest site.", "energies_eV": {"barrier for hopping, in the easiest direction": {"r²SCAN+rVV10": 1.131, "PBEsol": 1.13, "RPBE": 1.017}, "barrier for exchange with a surface atom": {"r²SCAN+rVV10": 0.575, "PBEsol": 0.541, "RPBE": 0.504}, "adsorption energy": {"r²SCAN+rVV10": -6.329, "PBEsol": -7.33, "RPBE": -5.891}}, "agreement_between_methods": ["The barrier for hopping spans 0.114 eV among these 3 methods, or 10% of their mean size.", "The adsorption energy spans 1.439 eV among these 3 methods, or 22% of their mean size.", "Of the easiest hop and exchange, exchange is lower in r²SCAN+rVV10, PBEsol and RPBE.", "They agree on the sign of each energy that more than one of them gives."], "rates_per_second": {"about": "At 25, 100, 250 and 400 °C, for crossing one copy of that saddle from the site that its barrier counts from, by transition-state theory with no tunnelling or recrossing. Every method takes r²SCAN+rVV10's prefactors, which treat the adatom alone, on a held slab, as a quantum harmonic oscillator. The prefactors haven't been checked against measurements, and an error of 0.1 eV in a barrier changes a rate 49-fold at 25 °C and 5.6-fold at 400 °C.", "hopping, in the easiest direction": {"prefactor": "3.2e12, 3.2e12, 3.2e12, 3.1e12 (from vibrations of 2.7, 5.0 and 5.9 THz at the site, and 3.9 and 6.5 THz across the saddle)", "r²SCAN+rVV10": "2.4e-7, 1.7e-3, 4.0e1, 1.1e4", "PBEsol": "2.5e-7, 1.7e-3, 4.1e1, 1.1e4", "RPBE": "2.0e-5, 5.8e-2, 5.0e2, 7.7e4", "fastest_over_slowest": "85, 35, 13, 7.1"}, "exchange with a surface atom": {"prefactor": "3.2e12, 3.2e12, 3.2e12, 3.1e12 (assumed to be that for hopping in the easiest direction, so these rates may be tenfold off or more)", "r²SCAN+rVV10": "6.1e2, 5.4e4, 9.1e6, 1.6e8", "PBEsol": "2.3e3, 1.6e5, 1.9e7, 2.8e8", "RPBE": "9.6e3, 4.9e5, 4.4e7, 5.3e8", "fastest_over_slowest": "16, 9.1, 4.8, 3.4"}}, "routes_in_r²SCAN+rVV10": {"barrier for hopping, in the easiest direction": "Routes of this height span the whole plane. On the corrected potential one of them has 2 moves, of 2.1 and 3.4 Å, and advances by (5.5, 0.0) Å.", "barrier for exchange with a surface atom": "On the corrected potential the Si atom that is pushed out ends 2.8 Å from where the adatom was."}, "sites_and_saddles_in_r²SCAN+rVV10": {"lowest site": {"place": "0.2 Å from a long bridge (the lattice's own site)", "nearest_neighbours_A": "1 Si at 2.28, 1 W at 2.46, 2 W at 2.59", "height_over_the_clean_slab's_outermost_atom_A": 1.38, "most_displaced_atom_of_the_slab": "Si, by 0.45 Å", "adatom's_Bader_charge_e": -0.93, "adatom's_Hirshfeld_moment_muB": 0.51, "cell's_moment_muB": 0.62, "change_in_the_work_function_eV": -0.21, "atoms_around_the_adatom_A": "Ru 0.00 0.00 0.00; Si -1.05 -1.48 -1.38; W 1.16 1.64 -1.41; W -1.61 1.48 -1.39; W 1.93 -1.02 -1.39; W 0.13 0.19 -3.56; W -3.64 -1.15 -1.44; W 0.14 -3.82 -1.44"}, "saddle of the hop": {"energy_over_the_lowest_site_eV": 1.131, "place": "0.2 Å from a short bridge", "nearest_neighbours_A": "1 W at 2.33, 1 W at 2.36", "height_over_the_clean_slab's_outermost_atom_A": 1.8, "most_displaced_atom_of_the_slab": "W, by 0.16 Å", "adatom's_Bader_charge_e": -0.46, "adatom's_Hirshfeld_moment_muB": 0.69, "cell's_moment_muB": 0.66, "change_in_the_work_function_eV": -0.29, "adatom's_rough_share_of_the_motion_along_the_path": 0.93, "atoms_around_the_adatom_A": "Ru 0.00 0.00 0.00; W 1.36 0.22 -1.88; W -1.53 0.12 -1.79; Si -0.67 -2.53 -1.78; W 0.27 2.69 -1.80; W 2.07 -2.41 -1.83; Si -2.48 2.68 -1.80; W 0.31 -1.14 -4.00"}, "saddle of the exchange": {"energy_over_the_lowest_site_eV": 0.575, "nearest_neighbours_A": "1 Si at 2.28, 2 W at 2.49, 1 W at 2.54, 1 W at 2.98", "height_over_the_clean_slab's_outermost_atom_A": 0.86, "most_displaced_atom_of_the_slab": "Si, by 1.49 Å, with its neighbours 1 Ru at 2.28, 1 W at 2.42, 2 W at 2.52 Å", "adatom's_Bader_charge_e": -0.83, "adatom's_Hirshfeld_moment_muB": 0.0, "change_in_the_work_function_eV": 0.03, "adatom's_rough_share_of_the_motion_along_the_path": 0.58, "atoms_around_the_adatom_A": "Ru 0.00 0.00 0.00; Si 1.32 1.86 0.01; W -2.18 0.77 -0.93; W 1.45 -1.80 -0.93; W -1.38 -1.95 -0.88; W -0.28 -0.39 -2.94; W -0.31 3.57 -0.89; W 3.47 0.90 -0.89; W 2.42 -0.36 -3.05; W -1.15 2.16 -3.05; W 1.54 2.18 -3.02"}, "end of the exchange": {"nearest_neighbours_A": "1 Si at 2.30, 1 W at 2.52, 2 W at 2.62, 1 W at 2.85, 1 W at 2.86, 2 W at 3.00", "height_over_the_clean_slab's_outermost_atom_A": -0.08, "most_displaced_atom_of_the_slab": "Si, by 1.96 Å, with its neighbours 1 Ru at 2.30, 1 W at 2.47, 2 W at 2.62 Å", "place": "in the place of the atom that it pushed out", "adatom's_Bader_charge_e": -0.88, "adatom's_Hirshfeld_moment_muB": 0.0, "change_in_the_work_function_eV": -0.01, "atoms_around_the_adatom_A": "Ru 0.00 0.00 0.00; Si 1.02 1.45 1.47; W -0.73 -1.03 -2.18; W 1.14 -2.36 0.02; W -2.61 0.29 0.02; W -1.64 -2.32 -0.03; W 1.14 1.62 -2.06; W 2.98 0.40 0.08; W -0.62 2.94 0.07; W -1.57 1.56 -2.09; W 1.99 -0.96 -2.10; W 2.19 3.09 0.04; W 0.26 -3.60 -2.12; W -3.48 -0.96 -2.11"}, "other site 1": {"energy_over_the_lowest_site_eV": 0.172, "place": "a threefold site", "nearest_neighbours_A": "1 Si at 2.37, 2 W at 2.39", "height_over_the_clean_slab's_outermost_atom_A": 1.6, "most_displaced_atom_of_the_slab": "Si, by 0.16 Å", "adatom's_Bader_charge_e": -0.74, "adatom's_Hirshfeld_moment_muB": 0.0, "change_in_the_work_function_eV": -0.31, "atoms_around_the_adatom_A": "Ru 0.00 0.00 0.00; Si 1.46 -1.03 -1.56; W 0.46 1.70 -1.61; W -1.45 -1.00 -1.61; W -2.30 1.62 -1.65; W -0.46 0.32 -3.79; W 3.18 1.66 -1.69; W -0.50 -3.56 -1.69"}}, "clean_surface": {"work_function_eV": {"r²SCAN+rVV10": 4.8, "PBEsol": 4.79, "RPBE": 4.53}, "top_layer's_d_band_centre_from_the_Fermi_level_eV": {"r²SCAN+rVV10": {"W": -0.06}}}, "free_atom": {"moment_muB": {"r²SCAN+rVV10": 4.0, "PBEsol": 4.0, "RPBE": 4.0}}, "run_times": ["r²SCAN+rVV10 relaxation of a bulk metal in the DFT code (1 atoms): 9 s on 8 vCPUs (AMD EPYC).", "r²SCAN+rVV10 relaxation of a clean slab (64 atoms): 349 s on 16 vCPUs (AMD EPYC).", "search for sites and paths on the learned potential PET-MAD-S v1.6.0 (65 atoms): 295 s on 8 vCPUs (AMD EPYC).", "r²SCAN+rVV10 single points that steer the search in the DFT code, 7 runs (65 atoms): 100 to 1,983 s each on 16 vCPUs (AMD EPYC, Intel Xeon).", "search for sites and paths on the learned potential PET-OMat-S v1.0.0, corrected to the DFT points so far, 4 runs (65 atoms): 306 to 410 s each on 8 vCPUs (AMD EPYC).", "r²SCAN+rVV10 points that settle a minimum, and its search for lower states, in the DFT code, 4 runs (65 atoms): 512 to 1,145 s each on 16 vCPUs (Intel Xeon, Intel Xeon 6975P-C).", "r²SCAN+rVV10 points that settle a saddle, and its search for lower states, in the DFT code, 2 runs (65 atoms): 819 to 969 s each on 16 vCPUs (AMD EPYC, Intel Xeon).", "r²SCAN+rVV10 single point of a clean slab, with the search for lower states, in the DFT code (64 atoms): 368 s on 16 vCPUs (AMD EPYC).", "r²SCAN+rVV10 states of a free atom in the DFT code (1 atoms): 40 s on 8 vCPUs (AMD EPYC).", "r²SCAN+rVV10 single points for the adatom's vibrations in the DFT code, 2 runs (65 atoms): 684 to 718 s each on 16 vCPUs (AMD EPYC, Intel Xeon).", "PBEsol relaxation of a bulk metal in the DFT code (1 atoms): 8 s on 8 vCPUs (AMD EPYC).", "PBEsol relaxation of a clean slab, 2 runs (64 atoms): 54 to 371 s each on 16 vCPUs (AMD EPYC, Intel Xeon).", "PBEsol single point of a clean slab, with the search for lower states, in the DFT code (64 atoms): 468 s on 16 vCPUs (Intel Xeon).", "PBEsol states of a free atom in the DFT code (1 atoms): 14 s on 8 vCPUs (AMD EPYC).", "PBEsol points that settle a minimum, and its search for lower states, in the DFT code, 2 runs (65 atoms): 265 to 349 s each on 16 vCPUs (AMD EPYC).", "PBEsol points that settle a saddle, and its search for lower states, in the DFT code, 2 runs (65 atoms): 692 to 837 s each on 16 vCPUs (Intel Xeon, Intel Xeon 6975P-C).", "RPBE relaxation of a bulk metal in the DFT code (1 atoms): 7 s on 8 vCPUs (AMD EPYC).", "RPBE relaxation of a clean slab, 2 runs (64 atoms): 58 to 316 s each on 16 vCPUs (Intel Xeon).", "RPBE single point of a clean slab, with the search for lower states, in the DFT code (64 atoms): 621 s on 16 vCPUs (Intel Xeon).", "RPBE states of a free atom in the DFT code (1 atoms): 16 s on 8 vCPUs (AMD EPYC).", "RPBE points that settle a minimum, and its search for lower states, in the DFT code, 2 runs (65 atoms): 365 to 438 s each on 16 vCPUs (AMD EPYC, Intel Xeon 6975P-C).", "RPBE points that settle a saddle, and its search for lower states, in the DFT code, 2 runs (65 atoms): 455 to 560 s each on 16 vCPUs (AMD EPYC)."]}